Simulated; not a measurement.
{"formula": "GaCr5Se8", "space_group": "F-43m", "property": "plasma frequency and Fermi velocity", "method": {"name": "r²SCAN", "program": "The DFT code and BoltzTraP2 26.3.1", "known_error": "In our tests on 28 metals, its plasma frequencies missed the measured ones by 13% in the median and were mostly too high, most of all in the magnets Fe and FeSn, at 1.7 and 2.6 times the measured."}, "notes": ["BoltzTraP2 interpolated the bands from 72 irreducible k-points. The sums over the Fermi surface are at 300 K, without spin–orbit coupling. The plasma frequency is Drude's, unscreened. All electrons are taken to have one mean free path λ, which isn't calculated. Correlations that make electrons heavier are left out.", "These are the figures of the magnetic order that is given, and can change much with that order.", "The remaining notes are on the crystal's structure and ground state.", "Without a U, r²SCAN can turn an insulating sulfide or selenide with moments into a metal, as r²SCAN did GaV₄S₈ in our tests, though most such metals had no gap in HSE06 either.", "r²SCAN can give a metal moments that are too large, or that the real one lacks, and can choose the wrong order.", "r²SCAN's large moments on Cr made several metals' volumes over 5% too large in our tests."], "caution": "Some of these results are doubtful; see the notes after them.", "values": {"plasma_frequency_eV": 0.54, "rms_fermi_velocity_1e5_m_per_s": 2.14, "resistivity_times_mean_free_path_1e-16_ohm_m2": 563, "spin_polarisation_of_current_percent": -76}, "structure": {"cell": {"a": 10.612}, "sites": [["Ga", "4a", 0, 0, 0], ["Cr", "4c", 0.25, 0.25, 0.25], ["Cr", "16e", 0.6218, 0.6218, 0.6218], ["Se", "16e", 0.385, 0.385, 0.385], ["Se", "16e", 0.8664, 0.8664, 0.8664]], "relaxed_in": "r²SCAN", "starting_structure": "a calculated one from the Alexandria database"}, "ground_state": {"method": "r²SCAN", "program": "dft", "energy_above_hull_meV_per_atom": 6, "magnetic_order": "ferromagnetic"}, "notes_on_the_results": {"notes": ["The mean plasma frequency is 0.18 eV for the majority spin and 0.50 eV for the minority spin, which add in squares. In these sums the two spins have 0.04 and 0.01 states per eV and atom, with root-mean-square velocities of 0.80 and 5.31 × 10⁵ m/s. With one relaxation time, the current's spin polarisation is 76%, in favour of the minority spin.", "In this method it has few carriers, whose number rests on a slight overlap of the bands, so these figures are only rough."]}, "run_times": {"this_property": ["r²SCAN single point with band energies, 5 runs (14 atoms, 7×7×7 k-mesh, spin-polarised): from 21 s (bands at 16 k-points) to 1.9 min (bands at 320 k-points) on 16 vCPUs (AMD EPYC), summing to 4.7 min.", "BoltzTraP2, band interpolation and Boltzmann transport, 3 runs (14 atoms): from 3 s (6 bands, 72 irreducible k-points) to 4 s (5 bands, 35 irreducible k-points) on 4 vCPUs (AMD EPYC), summing to 11 s.", "Together these used 76 vCPU-minutes."]}}